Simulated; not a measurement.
{"formula": "SmAlO3", "space_group": "Pnma", "property": "the elastic constants, and the bulk, shear and Young's moduli", "method": {"name": "small strains, starting from the crystal as relaxed in AM05", "program": "VASP 6.6.1", "run_in": "AM05", "as_run": ["VASP strained the relaxed crystal, in AM05."], "in_general": "The cell is strained slightly along each independent direction, its atoms are relaxed, and the elastic constants are read from the stresses, in the ground state's own method and magnetic order. The moduli are Hill's means for a dense polycrystal at 0 K. They say how a perfect crystal gives at first, and nothing of when it yields or breaks. Our DFT code, VASP or ABINIT gives the forces and stresses, and our own scripts fit the constants to them. Outside our DFT code they also relax the atoms, and they correct VASP's stress for its cutoff.", "caveats": ["Our PAW files hold the 4f electrons of Sm in the core, as those of a trivalent ion, so its 4f moments and levels are left out unless a method treats that shell by name."]}, "notes": ["VASP strained the relaxed crystal, in AM05."], "structure": {"cell": {"a": 5.302, "b": 7.464, "c": 5.269}, "sites": [["Sm", "4c", 0.0351, 0.25, 0.4913], ["Al", "4a", 0, 0, 0], ["O", "4c", 0.4872, 0.25, 0.5715], ["O", "8d", 0.2191, 0.5384, 0.72]], "relaxed_in": "AM05", "starting_structure": "a measured one from the Crystallography Open Database"}, "values": {"bulk_modulus_in_GPa": 190, "shear_modulus_in_GPa": 116, "Young's_modulus_in_GPa": 290}, "notes_on_the_results": {"notes": ["Elastic constants in GPa (atoms relaxed under strains of about 1%, x along a and y in the plane of a and b): C₁₁ = 287, C₁₂ = 107, C₁₃ = 117, C₂₂ = 326, C₂₃ = 146, C₃₃ = 380, C₄₄ = 139, C₅₅ = 99.4, C₆₆ = 145.", "A polycrystal, by Hill's mean: bulk modulus 190 GPa, shear modulus 116 GPa, Young's modulus 290 GPa, Poisson's ratio 0.25."]}, "run_times": {"this_calculation": ["The learned potential PET-OMat, finite-difference Hessian to precondition DFT's relaxation, 7 runs (20 atoms): 8 to 11 s each on 4 vCPUs, summing to 62 s.", "VASP, AM05 relaxation in a fixed cell for the elastic constants, 7 runs (20 atoms, 96 k-points): from 66 s (2 steps) to 3.9 min (3 steps) on 32 vCPUs, summing to 15 min.", "Together these used 8.1 vCPU-hours."]}}